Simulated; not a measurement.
{"formula": "Y2MoO3(SeO3)3", "space_group": "P-1", "property": "point defect", "of": {"defect": "N on O's site", "site": ["O", "2i", 0.0816, 0.6001, 0.3816]}, "method": {"name": "HSE06 supercell at one k-point, with the atoms held where r²SCAN left them after a search in PBEsol, and corrected for its size", "program": "VASP 6.6.1, with our DFT code for the band gap and the permittivities, and pydefect 0.10.1 for the correction"}, "notes": ["Only the nearest neighbours are listed, so longer bonds may be left out.", "In such a compound of Mo, HSE06's gap may be too wide as well as too narrow, and the levels' depths err with it.", "The remaining notes are on the crystal's structure and ground state.", "In a wide-gap oxide of Ti, V, Nb, Ta, Mo or W, the gap in r²SCAN is typically 0 to 15% below the measured edge of absorption, by our tests."], "structure": {"cell": {"a": 6.513, "b": 7.086, "c": 10.783, "alpha": 84.84, "beta": 73.19, "gamma": 86.46}, "sites": [["Y", "2i", 0.2027, 0.1825, 0.1686], ["Y", "2i", 0.2676, 0.3608, 0.4909], ["Mo", "2i", 0.2782, 0.1077, 0.7946], ["Se", "2i", 0.2026, 0.6604, 0.2167], ["Se", "2i", 0.2123, 0.8599, 0.5064], ["Se", "2i", 0.3424, 0.6368, 0.8578], ["O", "2i", 0.0402, 0.1916, 0.393], ["O", "2i", 0.0593, 0.8723, 0.1959], ["O", "2i", 0.0816, 0.6001, 0.3816], ["O", "2i", 0.1, 0.4996, 0.149], ["O", "2i", 0.1775, 0.8287, 0.8208], ["O", "2i", 0.2133, 0.1665, 0.9549], ["O", "2i", 0.2817, 0.0381, 0.5831], ["O", "2i", 0.3062, 0.3255, 0.7011], ["O", "2i", 0.3585, 0.662, 0.5403], ["O", "2i", 0.4269, 0.3453, 0.2706], ["O", "2i", 0.4499, 0.7282, 0.9617], ["O", "2i", 0.4533, 0.9752, 0.2323]], "relaxed_in": "r²SCAN", "starting_structure": "a measured one from the Crystallography Open Database"}, "values": {"host_band_gap_eV": 4.18, "stable_charges": [1, 0, -1], "transition_levels": [{"charges": "+1/0", "above_valence_band_eV": 1.69, "below_conduction_band_eV": 2.5}, {"charges": "0/-1", "above_valence_band_eV": 1.99, "below_conduction_band_eV": 2.19}]}, "ground_state": {"method": "r²SCAN", "program": "our DFT code", "energy_above_hull_meV_per_atom": 0, "magnetic_order": "none"}, "notes_on_the_results": {"notes": ["Charges from +1 to −1 were calculated, in a supercell of 108 atoms whose images lie 9.9 Å apart. There, at one mean-value k-point, away from Γ, VASP relaxed eleven defect structures with PBEsol, and then, with r²SCAN, the best at each charge that the defect held. A relaxation stops, often at its first step in the second functional, once it is predicted to gain under 4 meV more in the first or 8 meV in the second, and that gain is counted. One that runs out of steps may have up to 50 meV left. The size correction (after Kumagai and Oba) uses a static permittivity of 9.2 to 13.0 by axis. Of three sites it is on the one that is lowest at a charge of −1, by 0.02 and 0.05 eV in PBEsol. Its other charges were started only there, and on another site its levels may differ. Of the twelve sites that O has, only three were calculated.", "VASP then ran HSE06 on three of the defect's structures and on the perfect cell, with the atoms held. Those are the states that were stable in r²SCAN or might become so, and the hybrid hasn't tested any other charge. The valence-band top is the perfect cell's highest level, moved by r²SCAN's step from its k-point to the true top, and the gap of 4.2 eV is HSE06's by our DFT code.", "As the Fermi level rises through the gap, the defect's charge goes from +1 to 0, then −1. (+1/0) lies 1.69 eV above the valence-band top and 2.50 eV below the conduction-band bottom. (0/−1) lies 1.99 eV above the valence-band top and 2.19 eV below the conduction-band bottom.", "Counting from the valence-band top, the study from r²SCAN's energies, in the same gap, has (+1/0) at 1.43 eV; (0/−1) at 1.95 eV.", "At a charge of −1, it has 1 Se at 1.70 Å and 2 Y at 2.29 to 2.37 Å, where O had 1 Se at 1.75 Å and 2 Y at 2.31 to 2.44 Å. At a charge of 0, with one unpaired electron and 68% of the atoms' spin on one N, it has 1 Se at 1.79 Å and 2 Y at 2.39 to 2.48 Å, where O had 1 Se at 1.75 Å and 2 Y at 2.31 to 2.44 Å. At a charge of +1, it has 2 Se at 1.81 to 1.89 Å and 1 Y at 2.50 Å, where O had 1 Se at 1.75 Å and 2 Y at 2.31 to 2.44 Å (of which 1 Y is now 2.78 Å away), and lies 0.5 Å off the site, and one O atom has moved 0.7 Å towards the defect's site."], "on_the_method": {"known_error": "Only two deep acceptors' levels were checked, which were 0.06 and 0.13 eV deeper than measured."}}, "run_times": {"this_property": ["Our DFT code, r²SCAN single point (36 atoms, 24 k-points): 10 s on 16 vCPUs (AMD EPYC).", "Our DFT code, HSE06 single point with band energies (36 atoms, 12 k-points, bands at 3 k-points): 4.8 min on 16 vCPUs (AMD EPYC).", "Our DFT code, r²SCAN single point with band energies (36 atoms, 48 k-points, bands at 4 k-points): 17 s on 16 vCPUs (AMD EPYC).", "Our DFT code, r²SCAN DFPT Γ-point phonons, permittivity and Born charges with their ground state (36 atoms, 24 k-points, further k-points of its own for the field's response): 2.1 min on 16 vCPUs (AMD EPYC).", "pydefect, finite-size charge corrections, 12 runs: 2 to 3 s each on 4 vCPUs (AMD EPYC), summing to 29 s.", "Its runs, timed or not, include those on the perfect crystal, and the semilocal search for the defect's structures."]}}